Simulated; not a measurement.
{"formula": "Ni6Cu2Al", "space_group": "P4_2/mnm", "property": "magnetocrystalline anisotropy and orbital moments", "method": {"name": "r²SCAN with spin–orbit coupling, in the projected form, by second variation, summed by tetrahedra, without the spins' canting", "program": "dft", "known_error": "On 20 ferromagnetic metals in our tests, given their measured structures and orders, it had the measured easy direction for 16 and the anisotropy constant within a factor of two for 10, but another order can reverse its sign. r²SCAN has no unique form for spins that can tilt. On 60 random magnets with small cells, in the DFT code but with smearing, older PAW data and coarser k-meshes, the spin–orbit part in its multicollinear form, which we trust less, differed from the projected form's by a median of 21%, and had the other sign for 6."}, "notes": ["The anisotropy is for 0 K, and includes the dipolar energy. We haven't tested the orbital moments against measurements.", "An element's sites are numbered as they come in the structure."], "caution": "Some of these results are doubtful; see the notes after them.", "structure": {"cell": {"a": 7.433, "c": 3.545}, "sites": [["Ni", "4f", 0.3353, 0.3353, 0], ["Ni", "8i", 0.0029, 0.3364, 0], ["Cu", "4g", 0.3285, 0.6715, 0], ["Al", "2a", 0, 0, 0]], "relaxed_in": "r²SCAN", "starting_structure": "a calculated one from the Alexandria database"}, "values": {"anisotropy_constant_MJ_per_m3": -0.015, "anisotropy_energy_meV_per_magnetic_atom": -0.0015, "easy_plane_at_right_angles_to": "c", "direction_is_clear_of_the_k_point_error": false, "spin_magnetisation_T": 0.22, "orbital_moments_μB": {"spins along c": {"Ni1": 0.02, "Ni2": 0.025}, "spins along a": {"Ni1": 0.017, "Ni2": 0.032}}}, "ground_state": {"method": "r²SCAN", "program": "dft", "energy_above_hull_meV_per_atom": 63, "magnetic_order": "ferromagnetic"}, "notes_on_the_results": {"notes": ["Spin–orbit coupling is added to the collinear state by second variation. In r²SCAN the spin moments within atomic spheres are Ni1 0.28, Ni2 0.40 μB.", "The spins come out lying in the plane at right angles to c. Along c they cost 0.0015 meV per magnetic atom more, so K = −0.0150 MJ/m³, to within about 0.0362 from the k-points and how they are summed. K is too near its error, so which direction is easier isn't settled.", "In meV per magnetic atom, the energy along a less that along c is made of +0.0018 from spin–orbit coupling in second variation with smearing, −0.0037 from removing the smearing and +0.0004 from the dipolar fields between the atoms (without a sample's shape). Half the change in each element's spin–orbit energy is Ni +0.0069, Cu −0.0048, Al −0.0001. That splits what two elements cause together equally between them, and would add up to the first part if second order were exact. The shares leave out what removing the smearing adds, so they are at best a rough guide to which element causes the anisotropy.", "Orbital moments are means over a site's atoms, projected on orthogonalised (Löwdin) atomic orbitals, in second variation, and positive where parallel to the atom's spin.", "The anisotropy field 2|K|/M would be 0.171 T, but no field, magnetic hardness or energy product is given as a value, since K's sign isn't settled.", "The elements' parts nearly cancel, so second variation may be far off a self-consistent result.", "The dipolar part is summed over the spin density of the run without spin–orbit coupling. It leaves out each atom's field on itself, taking an atom to be all the points that lie nearest to it. With touching spheres as the atoms, it would be +0.0003 meV per magnetic atom, in place of +0.0004.", "In its projected form, r²SCAN sees the spin density only along the direction that is being tested, so a tilt of the spins away from that direction has no exchange field. Symmetry lets the spins cant when they lie along some of these directions. The projected form leaves out the energy of that canting, which can exceed the whole anisotropy, and reverse its sign.", "The finest k-mesh has 2,200 points. The directions' energies are summed on it by tetrahedra, which have no smearing but converge more slowly with the k-mesh. The density, the spin and orbital moments and the elements' shares have a Gaussian smearing of 0.1 eV. The PAW data and the cutoff, of 528 eV, are the defaults of the DFT code.", "The remaining notes are on the crystal's structure and ground state.", "DFT often gives a metal weak moments that the real one lacks, so this one's may not be real."]}, "run_times": {"this_property": ["r²SCAN single point (18 atoms, 275 k-points, spin-polarised): 22 s on 8 vCPUs (Intel Xeon).", "NumPy and SciPy, dipolar sum over the spin density: 6 s on 8 vCPUs (Intel Xeon).", "r²SCAN single point with force-theorem magnetic anisotropy, continued from the converged state (18 atoms, 275 k-points, 2,200-point k-mesh for the non-self-consistent bands, spin-polarised): 5.0 min on 8 vCPUs (Intel Xeon).", "Together these used 44 vCPU-minutes."]}}